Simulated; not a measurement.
{"formula": "Na3V3O8", "space_group": "C2/m", "property": "orbital make-up of the electronic states", "method": {"name": "r²SCAN+U (U = 1 eV on V), with Löwdin's projections of the states", "program": "our DFT code", "known_error": "In our tests on eleven compounds of Cr to Ni, VASP's U, which acts on other orbitals than our DFT code's, gave the d states 1 to 9 points more of the valence edge, in one made the lowest empty state another band's, and moved the d states' centre up by up to 0.4 eV and the anion's p down by up to 0.6 in the five where those were compared, while another choice of orbitals often changes a share by 10 to 60% of itself."}, "notes": ["Our DFT code projects the states on free atoms' orbitals, made orthogonal by Löwdin's method, and our own script averages over energy, so counts and shares are approximate.", "A shell's centre is the mean energy of the middle 80% of its filled states, over all its element's atoms, and its marks are the means around their 10% and 90% points. Its count includes its share of the bonds, so a formally empty shell has one too.", "What a shell has below the lowest energy that is counted, as in the 2s bands of N, O and F, is left out, so its count can be short.", "Energies are from the valence-band top, and states are counted down to −12 eV. A shell may have gaps between its marks, so its centre is a mean and needn't be a level. Weight in a distant band can pull a mark far out, and the centre too.", "The U lowers the filled states of the shell that it acts on and raises the empty ones, so these figures depend on its size.", "The shares of the highest filled and the lowest empty state are means over any states that are degenerate with them. Those within 0.3 eV can differ, since a flatter band nearby can outweigh that state.", "The rest of the states lies in shells that aren't named, such as most elements' outer s, or in no orbital, as between the atoms. Most metals' empty p shells aren't projected on, so their neighbours' counts and shares take in part of that weight.", "The remaining notes are on the crystal's structure and ground state.", "In our tests on oxides, the gap in r²SCAN with a U missed measured ones by 0.5 eV on average, and was about as often too wide as too narrow.", "r²SCAN+U can choose the wrong magnetic order, or give one to a crystal that really has none."], "caution": "The crystal's structure or ground state is in some doubt; see the notes after the results.", "values": {"filled_shells": {"V 3d": {"electrons_per_atom": 3.0, "centre_eV": -4.02, "lower_mark_eV": -5.4, "upper_mark_eV": -0.1}, "O 2p": {"electrons_per_atom": 4.9, "centre_eV": -3.71, "lower_mark_eV": -5.3, "upper_mark_eV": -2.2}}, "shares_within_0.3_eV_of_the_valence_band_top_percent": {"V 3d": 81, "O 2p": 17, "the rest": 2}, "shares_within_0.3_eV_of_the_conduction_band_bottom_percent": {"V 3d": 87, "O 2p": 11, "the rest": 2}, "shares_of_the_highest_filled_state_percent": {"V 3d": 77, "O 2p": 20, "the rest": 3}, "shares_of_the_lowest_empty_state_percent": {"V 3d": 87, "O 2p": 11, "the rest": 2}}, "structure": {"cell": {"a": 8.979, "b": 5.624, "c": 6.976, "beta": 91.68}, "sites": [["Na", "2a", 0, 0, 0], ["Na", "4i", 0.3129, 0, 0.7557], ["V", "2c", 0, 0, 0.5], ["V", "4i", 0.3502, 0, 0.2769], ["O", "4i", 0.2214, 0, 0.4487], ["O", "4i", 0.2601, 0, 0.0669], ["O", "8j", 0.0355, 0.2467, 0.7041]], "relaxed_in": "r²SCAN+U (U = 1 eV on V)", "starting_structure": "a calculated one from the Alexandria database"}, "ground_state": {"method": "r²SCAN+U", "program": "our DFT code", "energy_above_hull_meV_per_atom": 8, "magnetic_order": "antiferromagnetic"}, "notes_on_the_results": {"notes": ["The remaining notes are on the crystal's structure and ground state.", "Another structure of this formula, one built by analogy with a form of Na₃VP₂O₈, in space group C2/c, lies 5 meV per atom below the crystal.", "The electrons with a U may settle in several states, and this is the lowest that a search found in this cell."]}, "run_times": {"this_property": ["Our DFT code, r²SCAN+U single point with density of states (28 atoms, 96 k-points, 588-point k-mesh for the density of states, spin-polarised): 3.9 min on 16 vCPUs (Intel Xeon)."]}}